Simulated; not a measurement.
{"formula": "CaSc2S4", "space_group": "Pnma", "property": "electronic permittivity and Born charges", "method": {"name": "HSE06 perturbation theory, with the ions held, on the structure from r²SCAN", "program": "dft", "known_error": "In our tests of HSE06 on 19 crystals without moments, the electronic permittivity was typically 2% from the measured one, and at worst 35% too low."}, "notes": ["Those differ slightly, which adds to the error of any difference between the runs, and can by itself fail a check.", "The indices and the reflectance, at normal incidence, hold well below the gap and above the vibrations, and the polarisability is by Clausius and Mossotti's relation. A single permittivity is a mean over directions, and the single index and the reflectance follow from the mean electronic permittivity. The principal indices are listed lowest first, and the birefringence is their spread.", "Tensors have x along a and y in the plane of a and b, and a Born tensor is that of the atom at its site's listed position, with a row for each direction of the field. An element's sites are numbered in the structure's order.", "The structure's stability wasn't tested in HSE06.", "The remaining notes are on the crystal's structure and ground state.", "The gap in r²SCAN is typically 20 to 30% too narrow, by our tests."], "caution": "Some of these results are doubtful; see the notes after them.", "structure": {"cell": {"a": 11.541, "b": 3.735, "c": 13.491}, "sites": [["Ca", "4c", 0.2399, 0.25, 0.1668], ["Sc", "4c", 0.0574, 0.25, 0.3879], ["Sc", "4c", 0.0857, 0.25, 0.9033], ["S", "4c", 0.0916, 0.25, 0.5748], ["S", "4c", 0.298, 0.25, 0.831], ["S", "4c", 0.3747, 0.25, 0.533], ["S", "4c", 0.4668, 0.25, 0.285]], "relaxed_in": "r²SCAN", "starting_structure": "a measured one from the Crystallography Open Database"}, "values": {"electronic_permittivity": 6.19, "refractive_index": 2.49, "principal_refractive_indices": [2.433, 2.508, 2.523], "birefringence": 0.09, "reflectance_below_the_gap": 0.182, "electronic_polarisability_Å3_per_formula_unit": 22.0, "electronic_permittivity_tensor": [[5.92, 0, 0], [0, 6.37, 0], [0, 0, 6.29]], "born_charges_e": [{"site": "Ca", "mean": 2.66, "tensor": [[2.91, 0, -0.02], [0, 2.38, 0], [0.16, 0, 2.69]]}, {"site": "Sc1", "mean": 3.82, "tensor": [[3.1, 0, -0.14], [0, 4.09, 0], [0.01, 0, 4.26]]}, {"site": "Sc2", "mean": 3.76, "tensor": [[3.33, 0, -0.47], [0, 4.35, 0], [-0.35, 0, 3.59]]}, {"site": "S1", "mean": -2.49, "tensor": [[-2.21, 0, -0.13], [0, -2.75, 0], [0, 0, -2.52]]}, {"site": "S2", "mean": -2.59, "tensor": [[-3.04, 0, -0.1], [0, -2.74, 0], [-0.14, 0, -1.99]]}, {"site": "S3", "mean": -2.51, "tensor": [[-2.14, 0, 0.15], [0, -2.79, 0], [-0.03, 0, -2.6]]}, {"site": "S4", "mean": -2.64, "tensor": [[-1.96, 0, 0.57], [0, -2.54, 0], [0.65, 0, -3.42]]}]}, "ground_state": {"method": "r²SCAN", "program": "dft", "energy_above_hull_meV_per_atom": 0, "magnetic_order": "none"}, "notes_on_the_results": {"notes": ["The field's k-mesh was a little too coarse. So HSE06's response is corrected by two thirds of the change that r²SCAN shows from that mesh to a converged one, since HSE06's electronic permittivity changed by about that share in our tests. Uncorrected, the mean electronic permittivity is 6.04."]}, "run_times": {"this_property": ["HSE06 single point (28 atoms, 8 k-points): 24 s on 16 vCPUs (AMD EPYC).", "HSE06 DFPT permittivity and Born charges with their ground state (28 atoms, 8 k-points): 21 min on 32 vCPUs (AMD EPYC).", "r²SCAN DFPT permittivity and Born charges with their ground state (28 atoms, 8 k-points): 88 s on 16 vCPUs (AMD EPYC).", "r²SCAN DFPT permittivity and Born charges with their ground state (28 atoms, 24 k-points, further k-points of its own for the field's response): 79 s on 16 vCPUs (AMD EPYC).", "Together these used 12 vCPU-hours."]}}